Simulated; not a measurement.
{"formula": "Na2Sc2Sb2O", "space_group": "I4/mmm", "property": "Bader charges", "method": {"name": "r²SCAN, with Bader's analysis of the density", "program": "our DFT code", "known_error": "In our tests on over 100 crystals, our DFT code's and VASP's mean charges of an element differed by 0.01 e in the median, and by about 0.3 e at most, in perchlorates, where our DFT code's match a calculation with all the electrons."}, "notes": ["A Bader charge is not an oxidation state: in a salt it's usually smaller, and in an alloy it also counts how the atoms share the space.", "Our own script averages the atoms' charges, and gives any maximum of the density on a bond between two like atoms of a non-metal or metalloid to those atoms.", "Electrons between the atoms, as in an electride, count as an atom's unless the density has a maximum there.", "The values leave out spin–orbit coupling."], "caution": "The crystal's structure or ground state is in some doubt; see the notes after the results.", "values": {"mean_charges_e": {"Na": 0.83, "Sc": 1.68, "Sb": -1.77, "O": -1.48}, "mean_basin_volumes_Å3": {"Na": 10.2, "Sc": 11.1, "Sb": 50.1, "O": 15.1}}, "structure": {"cell": {"a": 4.4, "c": 16.301}, "sites": [["Na", "4e", 0, 0, 0.1773], ["Sc", "4c", 0, 0.5, 0], ["Sb", "4e", 0, 0, 0.3752], ["O", "2a", 0, 0, 0]], "relaxed_in": "r²SCAN", "starting_structure": "a calculated one, made by putting other elements into a structure from the Materials Project or the Crystallography Open Database and relaxing it with the learned potential PET-OMat"}, "ground_state": {"method": "r²SCAN", "program": "our DFT code", "energy_above_hull_meV_per_atom": 20, "magnetic_order": "none"}, "notes_on_the_results": {"notes": ["The remaining notes are on the crystal's structure and ground state.", "The ground state's bands, in r²SCAN, touch or overlap only slightly, and that functional can close a real gap."]}, "run_times": {"this_property": ["Our DFT code, r²SCAN single point with Bader charges (7 atoms, 576 k-points): 20 s on 4 vCPUs (Intel Xeon)."]}}